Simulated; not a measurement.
{"series": "Capture at the levels of Sn_Si–N_i in silicon", "what_changes": "the charge", "about": "These values are gathered from the members' own records, and the series may have further members that aren't given here. A pair of members is compared in the methods that have both. The methods disagree on it if two put it in opposite orders, each by more than any stated margin, and it's otherwise too close to tell if one is within that margin. Signs are counted likewise. A percentage is null where the mean size is within the margin. Agreement between methods doesn't show that they're right.", "quantities": [{"quantity": "the level above the valence band, in eV", "methods_and_checks": ["DFT, in supercells of 120 to 224 sites, with the screened hybrid HSE06, r²SCAN with 1/ε∞ of exact exchange (DD-r²SCAN), the middle-range hybrid HISS and plain r²SCAN. Each has its own band edges and its own curves, along the line between the two charges' minima. A small v is a vacancy. HSE06's levels passed their lab check, missing 55 measured ones, mostly in Si, Ge and GaN, by 0.13 eV on average (10% of the gap), while HISS's and r²SCAN's failed it. HSE06's differences within a host missed by 0.14 eV, nearly their own mean size, its only three in oxides were about 0.4 eV too shallow, and no gate oxide or silicon nitride was checked."], "members": [{"member": "(+1/0)", "HSE06": 0.62, "DD-r²SCAN": 0.56, "HISS": 0.79, "r²SCAN": 0.36}, {"member": "(0/-1)", "note": "Its own record has further notes.", "HSE06": 1.02, "DD-r²SCAN": 1.03, "HISS": 1.35, "r²SCAN": 0.77}], "agreement": {"margin": 0.03, "all methods": {"on_each_member's_sign": {"agree": 2, "disagree": 0}, "on_each_pair's_order": {"disagree": 0}}, "DD-r²SCAN against HSE06": {"on_each_member's_sign": {"agree": 2, "disagree": 0}, "on_each_pair's_order": {"disagree": 0}, "mean_difference": -0.025, "mean_absolute_difference_as_percent_of_the_mean_size": 4.3, "mean_absolute_difference_in_changes_between_members_as_percent_of_their_mean_size": 17.5}, "HISS against HSE06": {"on_each_member's_sign": {"agree": 2, "disagree": 0}, "on_each_pair's_order": {"disagree": 0}, "mean_difference": 0.25, "mean_absolute_difference_as_percent_of_the_mean_size": 30.5, "mean_absolute_difference_in_changes_between_members_as_percent_of_their_mean_size": 40.0}, "r²SCAN against HSE06": {"on_each_member's_sign": {"agree": 2, "disagree": 0}, "on_each_pair's_order": {"disagree": 0}, "mean_difference": -0.255, "mean_absolute_difference_as_percent_of_the_mean_size": 31.1, "mean_absolute_difference_in_changes_between_members_as_percent_of_their_mean_size": 2.5}}}, {"quantity": "the mean of the two charges' relaxation energies, in eV", "methods_and_checks": ["DFT, in supercells of 120 to 224 sites, with the screened hybrid HSE06, r²SCAN with 1/ε∞ of exact exchange (DD-r²SCAN), the middle-range hybrid HISS and plain r²SCAN. Each has its own band edges and its own curves, along the line between the two charges' minima. A small v is a vacancy. These missed their lab check: 20 in HSE06, mostly in GaN, were too large by 0.17 eV on average (53% of their mean), as an offset and not a factor, though changes within a host were good to 28%."], "members": [{"member": "(+1/0)", "HSE06": 0.11, "DD-r²SCAN": 0.11, "HISS": 0.13, "r²SCAN": 0.09}, {"member": "(0/-1)", "note": "Its own record has further notes.", "HSE06": 0.21, "DD-r²SCAN": 0.2, "HISS": 0.24, "r²SCAN": 0.16}], "agreement": {"margin": 0.03, "all methods": {"on_each_member's_sign": {"agree": 2, "disagree": 0}, "on_each_pair's_order": {"disagree": 0}}, "DD-r²SCAN against HSE06": {"on_each_member's_sign": {"agree": 2, "disagree": 0}, "on_each_pair's_order": {"disagree": 0}, "mean_difference": -0.005, "mean_absolute_difference_as_percent_of_the_mean_size": 3.1, "mean_absolute_difference_in_changes_between_members_as_percent_of_their_mean_size": 10.0}, "HISS against HSE06": {"on_each_member's_sign": {"agree": 2, "disagree": 0}, "on_each_pair's_order": {"disagree": 0}, "mean_difference": 0.025, "mean_absolute_difference_as_percent_of_the_mean_size": 15.6, "mean_absolute_difference_in_changes_between_members_as_percent_of_their_mean_size": 10.0}, "r²SCAN against HSE06": {"on_each_member's_sign": {"agree": 2, "disagree": 0}, "on_each_pair's_order": {"disagree": 0}, "mean_difference": -0.035, "mean_absolute_difference_as_percent_of_the_mean_size": 21.9, "mean_absolute_difference_in_changes_between_members_as_percent_of_their_mean_size": 30.0}}}, {"quantity": "the classical barrier to capturing an electron, in eV, where the level is in the gap and the curves give one under 2.5", "methods_and_checks": ["DFT, in supercells of 120 to 224 sites, with the screened hybrid HSE06, r²SCAN with 1/ε∞ of exact exchange (DD-r²SCAN), the middle-range hybrid HISS and plain r²SCAN. Each has its own band edges and its own curves, along the line between the two charges' minima. A small v is a vacancy. These missed their lab check: half of 16 in HSE06 were 0.12 to 2.3 eV where the measured activation energy is under 0.09, so a high one doesn't show that the real capture is slow."], "members": [{"member": "(+1/0)", "note": "HSE06's, DD-r²SCAN's, HISS's and r²SCAN's rest on an extended curve."}, {"member": "(0/-1)", "note": "Its own record has further notes.", "HSE06": 0.01, "DD-r²SCAN": 0.01, "HISS": 0.03, "r²SCAN": 0.04}]}]}